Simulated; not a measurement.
{"formula": "Cs2GaSb2", "space_group": "Pnma", "property": "Mössbauer parameters", "of": {"nucleus": "121Sb"}, "method": {"name": "r²SCAN+rVV10", "program": "dft", "known_error": "In our tests its isomer shifts missed 16 measured ones by 0.5 mm/s on average, and its quadrupole couplings missed 83 measured ones of various elements, three of them Sb's, by 10% in the median."}, "notes": ["The parameters are for atoms at rest. Velocities are for the γ ray of 37.13 keV. The coupling is eQVzz, for the ground level's tabulated quadrupole moment Q of −543 mb (Stone, IAEA, INDC(NDS)-0833, 2021). A site's number counts its element's sites in the structure's order.", "The isomer shift is against InSb, from the density at the nucleus by a straight line that is fitted to the measured shifts of 16 sites. In our tests that line put InSb itself at +0.47 mm/s, and not at zero. How well it ranks similar crystals hasn't been tested.", "Spin–orbit coupling is left out, which can move the gradients at and beside Sb. In our tests it moved some heavy elements' by next to nothing, and Bi's in Bi₂Se₃ by over half.", "Where the asymmetry is near 1, the signs and Vzz's axis say little.", "The remaining notes are on the crystal's structure and ground state.", "Without spin–orbit coupling, a narrow gap in r²SCAN+rVV10 of a compound of Sb, Te, Hg or Tl can be too wide as well as too narrow."], "caution": "Some of these results are doubtful; see the notes after them.", "structure": {"cell": {"a": 18.035, "b": 11.115, "c": 8.343}, "sites": [["Cs", "8d", 0.1304, 0.0323, 0.1223], ["Cs", "8d", 0.138, 0.056, 0.6301], ["Ga", "4c", 0.4206, 0.25, 0.3607], ["Ga", "4c", 0.4219, 0.25, 0.8914], ["Sb", "4c", 0.0122, 0.25, 0.3723], ["Sb", "4c", 0.2804, 0.25, 0.3], ["Sb", "4c", 0.2815, 0.25, 0.952], ["Sb", "4c", 0.4961, 0.25, 0.6248]], "relaxed_in": "r²SCAN+rVV10", "starting_structure": "a measured one from the Crystallography Open Database"}, "values": {"sites": {"Sb1": {"isomer_shift_mm_per_s": 0.22, "quadrupole_coupling_mm_per_s": -4.45, "Vzz_1e21_V_per_m2": 10.2, "asymmetry": 0.05, "Vzz_axis": "along c"}, "Sb2": {"isomer_shift_mm_per_s": -0.26, "quadrupole_coupling_mm_per_s": -14.65, "Vzz_1e21_V_per_m2": 33.4, "asymmetry": 0.7, "Vzz_axis": "at 68° to its shortest bond (to Ga)"}, "Sb3": {"isomer_shift_mm_per_s": -0.2, "quadrupole_coupling_mm_per_s": -14.7, "Vzz_1e21_V_per_m2": 33.5, "asymmetry": 0.67, "Vzz_axis": "at 67° to its shortest bond (to Ga)"}, "Sb4": {"isomer_shift_mm_per_s": 0.21, "quadrupole_coupling_mm_per_s": 8.14, "Vzz_1e21_V_per_m2": 18.6, "asymmetry": 1.0}}, "mean_isomer_shift_mm_per_s": -0.01}, "ground_state": {"method": "r²SCAN+rVV10", "program": "dft", "energy_above_hull_meV_per_atom": 0, "magnetic_order": "none"}, "notes_on_the_results": {"notes": ["At Sb4 the asymmetry is so near 1 that the quadrupole coupling and Vzz have no sign.", "By Löwdin's projections, Sb2's valence shell holds 1.60 s and 3.52 p electrons, of which the p orbital along the axis of Vzz holds 0.93 electrons, and the two across it 1.29 each on average; Sb3's valence shell holds 1.60 s and 3.53 p electrons, of which the p orbital along the axis of Vzz holds 0.93 electrons, and the two across it 1.30 each on average; Sb4's valence shell holds 1.52 s and 3.59 p electrons, of which the p orbital along the axis of Vzz holds 1.36 electrons, and the two across it 1.11 each on average. These counts move charge from anions to cations, so they compare only between sites with like neighbours, and to about 0.03 electron. In our tests such counts followed large changes of a gradient, but not always those of about 10%. In a few test crystals an s electron was worth about −19 mm/s of shift, and a p electron +1."]}, "run_times": {"this_property": ["r²SCAN+rVV10 single point with electric field gradients (40 atoms, 24 k-points): 36 s on 16 vCPUs (AMD EPYC).", "r²SCAN+rVV10 single point (40 atoms, 24 k-points): 1.8 min on 16 vCPUs (Intel Xeon).", "Together these used 39 vCPU-minutes."]}}